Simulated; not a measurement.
{"formula": "AuSnPSe3", "space_group": "P-1", "property": "refractive index and optical absorption", "method": {"name": "r²SCAN+rVV10 by independent particles, moved to HSE06's gap, without excitons, local fields, phonons or spin–orbit coupling", "program": "dft", "known_error": "In our tests on 54 crystals with direct gaps over 1.2 eV, it missed the refractive index measured below the gap by 3% on average, while Abbe numbers were about a quarter too high, and absorption near the edge was often only half the measured."}, "notes": ["Local fields would lower the index and the absorption most for light polarised perpendicular to its layers. In our tests on four layered semiconductors, that index less the one within the layers was 0.2 to 0.6 too high, so a large birefringence may be half the real one, and a small one many times too small or of the wrong sign. If p, d or f levels of Au form a band edge, spin–orbit coupling mixes them, which can brighten a weak or forbidden transition, though not one that parity forbids, and can shrink the spread between polarisations.", "The onsets share the error of HSE06's gap. In our tests on 150 semiconductors to which it gave 1 to 4 eV, HSE06 missed the measured gap by 0.3 eV on average, and was up to about 1 eV too narrow in ionic ones.", "Coordinates of k are in the reciprocal axes of the conventional cell."], "caution": "Some of these results are doubtful; see the notes after them.", "structure": {"cell": {"a": 6.771, "b": 6.832, "c": 8.437, "alpha": 69.28, "beta": 89.81, "gamma": 63.37}, "sites": [["Au", "2i", 0.1391, 0.313, 0.4333], ["Sn", "2i", 0.3002, 0.5968, 0.6903], ["P", "2i", 0.1244, 0.8976, 0.1644], ["Se", "2i", 0.2019, 0.0369, 0.7357], ["Se", "2i", 0.2524, 0.5195, 0.1696], ["Se", "2i", 0.3754, 0.8347, 0.3809]], "relaxed_in": "r²SCAN+rVV10", "starting_structure": "a calculated one from the Alexandria database"}, "values": {"refractive_index_at_long_wavelengths": 3.36, "electronic_permittivity": 11.3, "refractive_index_at_589_nm": 4.46, "refractive_index_at_589_nm_by_polarisation": {"at 51° from c": 3.77, "at 37° from b": 4.17, "at 35° from a": 5.3}, "birefringence_at_long_wavelengths": 0.595, "birefringence_at_589_nm": 1.53, "abbe_number": null, "onset_of_direct_absorption_at_1_per_μm_eV": 1.48, "onset_above_band_gap_eV": 0.38, "onset_of_direct_absorption_at_10_per_μm_eV": 1.9, "direct_absorption_at_589_nm_per_μm": 22, "efficiency_of_an_ideal_solar_cell_0.5_μm_thick_by_direct_absorption_percent": 21.5}, "ground_state": {"method": "r²SCAN+rVV10", "program": "dft", "energy_above_hull_meV_per_atom": 133, "magnetic_order": "none"}, "notes_on_the_results": {"notes": ["Every transition is moved up by 0.39 eV, which makes the least direct gap 1.48 eV, as in HSE06. The band gap in HSE06 is 1.10 eV, and without phonons nothing is absorbed between the two.", "The transition across r²SCAN+rVV10's least direct gap, at a point near k = (0.52, 0.39, 0.4), is weak: its Kane energy 2|p|²/m is 0.56 eV, as a mean over polarisations. The first transition at that point whose mean Kane energy is 1 eV or more lies 0.91 eV higher.", "Some polarisation reaches 1 per μm at 1.48 eV, and at 1.72 eV all of them do, a spread of 0.24 eV. The first polarisation lies at 12° from a and the last at 43° from c, 56° apart.", "Up to 8 eV, the mean ε₂, smoothed by 0.1 eV, has a peak of 13 at 3.4 eV.", "Light of 589 nm lies above the direct gap, so the index there is the real part of a complex one, which we haven't tested and which can change fast with the wavelength. The mean index doesn't rise from 656 nm to 486, where it is 4.22 and 3.82, so it has no Abbe number.", "Sunlight (AM1.5G) offers 44.1 mA/cm² above the band gap of 1.10 eV, of which a film 500 nm thick on a mirror, with no reflection at its front, absorbs 29.1 by direct transitions. With only the radiative loss of a perfect absorber with that gap, a film's efficiency would be 21.5%. With so indirect a gap a real film also absorbs with a phonon's help, as silicon does, and could be far more efficient.", "Spin–orbit coupling, which is left out, narrows the least direct gap by 0.05 eV, and may move the onsets by as much.", "The remaining notes are on the crystal's structure and ground state.", "At its size, the gap in r²SCAN+rVV10 is typically 20 to 40% too narrow, by our tests, and can be under half the real one."]}, "run_times": {"this_property": ["HSE06 single point with band energies (12 atoms, 48 k-points, bands at 10 k-points): 27 s on 32 vCPUs (AMD EPYC).", "r²SCAN+rVV10 single point with independent-particle optics (12 atoms, 120 k-points, 60-point k-mesh for the optics, 144 bands, k·p interpolation between the k-points): 44 s on 16 vCPUs (AMD EPYC).", "r²SCAN+rVV10 single point with independent-particle optics (12 atoms, 120 k-points, 1 k-point for the optics, 19 empty bands): 26 s on 16 vCPUs (AMD EPYC).", "Together these used 33 vCPU-minutes."]}}